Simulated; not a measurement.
{"title": "On MgF₂(110), Al(CH₃)₃ hands one CH₃ to one Mg atom that has 1 already, and leaves with one of the surface's halogen atoms", "sort": "barrier of a ligand exchange", "process": "A model of a step in thermal atomic layer etching. Materials and reagents are varied systematically, so this pair needn't be a known or workable etch.", "equation": "F* + Al(CH₃)₃ → CH₃* + AlF(CH₃)₂", "notation": "A star marks what is bound to the surface. Each gas is the one written molecule, though some would condense or form dimers, as those of Al and Ga do strongly.", "surface": "MgF₂(110). The reacting atom is one of the top Mg atoms, chosen for its low coordination. Before any exchange it has 5 F as neighbours, of which no F is terminal. Only paths that hand the ligand to that atom were searched. It already carries 1 CH₃ in place of as many of the surface's F, in the lowest form that a search with the potential and DFT's relaxations found. That state may be metastable, since DFT met a form 0.51 eV lower in which a ligand was no longer bonded to the reacting atom.", "series": [{"series": "On fluorides and fluorinated surfaces, Al(CH₃)₃ hands one CH₃ to a metal atom that has 1 already, and leaves with one of the surface's halogen atoms", "what_changes": "the surface", "here": "MgF₂(110)"}, {"series": "On MgF₂(110), Al(CH₃)₃ hands one CH₃ after another to one Mg atom", "what_changes": "the number that the atom has already", "here": 1}], "method": {"slab": "The slab was cut from the crystal, at r²SCAN+rVV10's lattice, as a stoichiometric and nonpolar one whose ending the learned potential PET-MAD chose. Both its sides were relaxed in r²SCAN+rVV10 before its lowest atoms were held. For this record DFT relaxed all but the 40 held atoms of the slab's 147 (Mg₄₈CH₃F₉₅), in a periodic cell of 13.02 by 13.78 Å at 62° (1.58 nm²) that is 25 Å high.", "dft": "Plane-wave PAW DFT, with a cutoff of 570 eV (around which the plane waves fade out), the Γ point alone, Gaussian smearing of 0.02 eV and a dipole correction. Each gas is one molecule in a box, at the same cutoff. Structures were converged on r²SCAN+rVV10's own forces, to 0.03 eV/Å unless a doubt says otherwise, by our optimiser, in which a learned potential only chooses the next point. Each energy is then a single point with a search for lower electronic states, magnetic ones included. The values in HSE06-D3(BJ), rev-vdW-DF2, RPBE and ωB97M-V are such single points on r²SCAN+rVV10's structures, and not those methods' own minima or saddles. RPBE has no dispersion term, so can put a state that dispersion binds, as it does a large adsorbed molecule, far too high.", "search": "Paths were searched with the potential PET-MAD (PET-MAD-S 1.6, learned from r²SCAN without spin), with D3(BJ) added. From 48 choices of reacting atoms it relaxed 160 poses with the bonds half made, tried to climb from 32 of them to saddles, and drove the bonds from 20 other starts, and found 17 paths, repeats included. The choices were of these sorts: Al goes to a bridging F that isn't bonded to that Mg atom; Al goes to a bridging F of the same Mg atom. One of the lowest paths was then tried in DFT. A lower path, or another reaction altogether, may exist. Any barrier between the gas and the path's start wasn't searched for in DFT. Where a path's products lie above its saddle, it was ranked mostly by their energy in the potential. The potential also searched for deeper bound states, from about 30 starts in which the ligand had already passed. In r²SCAN+rVV10, none had a rise to the products over 0.1 eV above the path's largest.", "warnings": "The optimiser's points go through the program's interface for dynamics, which can warn of a trajectory's energy whenever the search jumps to an unrelated structure. A real change of electronic state at a given structure shows against its single point, and is then listed as a doubt."}, "known_errors": ["This sort missed our check against the temperatures at which chlorosilanes begin to exchange Cl for F on fluoride powders, which tests only an order. Over 14 cases, the path's highest point over the free reagent in r²SCAN+rVV10 put 16 of 22 like pairs (73%) in the measured order, where the mark was 75% and chance gives 50%. No other reagent or sort of surface was tested. Si(CH₃)₄, which doesn't react, lay above SiCl₄ on 5 of the 5 fluorides that have both values, where the mark was 5 of 6. No single step's measured barrier was found.", "A search with twice the effort and another seed led DFT to a highest saddle or a product over 0.1 eV lower in 8 of 28 repeated cases (by up to 1.19 eV), and to another sort of outcome in 3. On bare oxides alone, it found a lower one in 4 of 7. A finer k-mesh changed 14 cases' energies by 0.003 eV on average (0.4% of their mean size), and by at most 0.01.", "Molecules and crystals passed our check of the changes between like cases, against measured or tabulated enthalpies, which include the vibrations that these energies lack. r²SCAN+rVV10's mean errors, with their shares of the enthalpies' mean size, were 0.17 eV (5%) for 19 sublimations of halides, 0.10 eV (9%) for 13 gaseous dimers and adducts, 0.31 eV (33%) for 9 gas reactions that each exchange two to four F for Cl (half of it from InF₃ alone) and 0.33 eV (35%) for 4 reactions that form gaseous acetylacetonates. In the first two groups its values mostly lie above the enthalpies. On r²SCAN+rVV10's structures the four shares were 4, 8, 50 and 52% in HSE06-D3(BJ); 11, 10, 39 and 46% in rev-vdW-DF2; 43, 42, 41 and 53% in RPBE; 4, 5, 35 and 24% in ωB97M-V.", "Energies are electronic ones, extrapolated to no smearing, with no zero-point, thermal or entropy terms and no spin–orbit coupling. They hold for this slab and coverage, and the slab's size wasn't varied for this case."], "doubts": ["Some of these results are doubtful; see the notes after them."], "reacting_bonds": {"site_and_mechanism": "Al goes to a bridging F that isn't bonded to that Mg atom", "bonds_to_form": ["C157–Mg47", "Al148–F132"], "bonds_to_break": ["Al148–C157"]}, "outcome": "No saddle was found. The atoms were dragged into the product's bonding, and fell out of it when they were let go. So as far as it was followed, the step needs only the rise to the products apart. The rest of the way to the gas wasn't calculated.", "values": [{"quantity": "rise with no saddle", "definition": "The energy of the products apart less that of the adsorbed complex. r²SCAN+rVV10 found no saddle on the way. The other methods didn't test for one.", "eV": {"r²SCAN+rVV10": 3.52, "HSE06-D3(BJ)": 3.42, "rev-vdW-DF2": 3.08, "RPBE": 2.14, "ωB97M-V": 3.39}, "agreement": "The slab's 4 methods with dispersion span 0.44 eV, or 12% of r²SCAN+rVV10's value."}, {"quantity": "adsorption energy", "definition": "The energy of the adsorbed complex less that of the reactants apart. It's negative where the gas binds. That state is a chemically bound adduct, with Al148–F133 formed. Only places near the reacting sites were searched.", "eV": {"r²SCAN+rVV10": -1.48, "HSE06-D3(BJ)": -1.42, "rev-vdW-DF2": -1.12, "RPBE": 0.01, "ωB97M-V": -1.41}, "agreement": "The slab's 4 methods with dispersion agree on the sign, and span 0.36 eV, or 24% of r²SCAN+rVV10's value."}, {"quantity": "reaction energy", "definition": "The energy of the products apart less that of the reactants apart. It's negative where the step releases energy. The surface after was relaxed from this path's end, and may not be in its lowest form.", "eV": {"r²SCAN+rVV10": 2.04, "HSE06-D3(BJ)": 2.0, "rev-vdW-DF2": 1.97, "RPBE": 2.15, "ωB97M-V": 1.98}, "agreement": "The slab's 4 methods with dispersion agree on the sign, and span 0.07 eV, or 3% of r²SCAN+rVV10's value. RPBE, without dispersion, has the same sign as r²SCAN+rVV10."}, {"quantity": "reaction energy once the surface has settled", "definition": "The same equation's energy, with the surface after in the lowest form that a separate search found for the ligand on that atom. It was relaxed by DFT, at a cutoff of 570 eV throughout, and no path to it was calculated. This record's doubts don't cover that form. With 2 CH₃, a form with a ligand on a neighbouring atom may lie lower.", "eV": {"r²SCAN+rVV10": 1.47, "rev-vdW-DF2": 1.46, "RPBE": 1.7, "HSE06-D3(BJ)": 1.48, "ωB97M-V": 1.42}, "agreement": "The slab's 4 methods with dispersion agree on the sign, and span 0.06 eV, or 4% of r²SCAN+rVV10's value. RPBE, without dispersion, has the same sign as r²SCAN+rVV10."}], "states": {"about": "All of these are r²SCAN+rVV10's, unless a key names another method. An atom's number is its place in the cell, and a bonded neighbour is any atom within about 1.3 times the sum of the covalent radii, which at a saddle can be a mere contact. Energies count from the surface before the step, with any arriving gas far away. Stiff vibrations are the harmonic ones above 1300 cm⁻¹, of the atoms around the reacting bonds alone. A slab's gap and edges are those of the whole thin slab at its k-points, surface states and underside included, so they aren't the material's own. Where a molecule has no bound empty level, its LUMO is a state of its box. The dipole is the whole cell's, and is positive where its positive end is on top.", "in_order": [{"state": "the surface before the step", "is": "a minimum", "stiff_vibrations_per_cm": [2892], "bonded_neighbours_Å": {"Mg47": "F111 1.94, F121 1.96, F118 1.97, F96 2.01, H145 2.13, C144 2.25", "F132": "Mg36 1.90, Mg34 1.90"}, "bader_charges_e": {"Mg47": 1.77, "F132": -0.89}, "gap_eV": {"r²SCAN+rVV10": 5.44, "HSE06-D3(BJ)": 6.25}, "band_edges_from_the_vacuum_eV": {"r²SCAN+rVV10": {"highest_filled": -7.76, "lowest_empty": -2.31}, "HSE06-D3(BJ)": {"highest_filled": -8.37, "lowest_empty": -2.12}}, "dipole_e_Å": 0.07}, {"state": "the arriving gas", "is": "a molecule of AlC₃H₉", "lengths_Å": {"Al148–C157": 1.95}, "stiff_vibrations_per_cm": [1444, 1447, 3006, 3069, 3097], "bonded_neighbours_Å": {"Al148": "C149 1.95, C153 1.95, C157 1.95", "C157": "H160 1.09, H158 1.09, H159 1.10, Al148 1.95"}, "bader_charges_e": {"Al148": 2.35, "C157": -0.75}, "homo_lumo_gap_eV": {"r²SCAN+rVV10": 5.76, "HSE06-D3(BJ)": 6.42}}, {"state": "the adsorbed complex", "is": "a minimum off the path, the lowest that was found with the gas whole, which may lie at another site", "energy_eV": -1.48, "lengths_Å": {"Al148–C157": 2.0, "Al148–F133": 1.9, "C157–Mg48": 2.58}, "stiff_vibrations_per_cm": [1448, 1481, 2957, 2977, 3022, 3072], "bonded_neighbours_Å": {"Mg48": "F99 1.96, F114 1.97, F121 1.98, F96 1.98, F124 2.01, C157 2.58", "F133": "Al148 1.90, Mg38 2.01, Mg36 2.12", "Al148": "F133 1.90, C153 1.95, C157 2.00, C149 2.01", "C157": "H158 1.09, H160 1.10, H159 1.10, Al148 2.00, Mg48 2.58"}, "bader_charges_e": {"Mg48": 1.79, "F133": -0.93, "Al148": 2.43, "C157": -0.77, "sum over the atoms from the gas": 0.06}, "gap_eV": {"r²SCAN+rVV10": 4.39, "HSE06-D3(BJ)": 5.21}, "dipole_e_Å": 0.11, "other_bonds_since_the_reactants": "Mg27–C149, Mg48–C157 and F133–Al148 formed"}, {"state": "the path's start", "is": "a minimum", "energy_eV": -1.2, "lengths_Å": {"C157–Mg47": 3.99, "Al148–F132": 1.91, "Al148–C157": 1.98}}, {"state": "the path's end", "is": "no minimum, but the point to which the atoms were dragged", "energy_eV": 1.84, "lengths_Å": {"C157–Mg47": 2.34, "Al148–F132": 1.66, "Al148–C157": 4.75}, "other_bonds_since_the_reactants": "Mg48–C157 formed, and Mg34–F132 and Mg36–F132 parted"}, {"state": "the surface after the step", "is": "a minimum", "lengths_Å": {"C157–Mg47": 2.33}, "stiff_vibrations_per_cm": [1431, 1453, 2921, 2966, 2970, 3048], "bonded_neighbours_Å": {"Mg47": "F96 2.01, F121 2.03, F118 2.10, F111 2.11, C157 2.33, C144 2.34", "C157": "H158 1.10, H159 1.10, H160 1.11, Mg48 2.30, Mg47 2.33"}, "bader_charges_e": {"Mg47": 1.76, "C157": -0.67}, "gap_eV": {"r²SCAN+rVV10": 3.52, "HSE06-D3(BJ)": 4.35}, "band_edges_from_the_vacuum_eV": {"r²SCAN+rVV10": {"highest_filled": -5.91, "lowest_empty": -2.39}, "HSE06-D3(BJ)": {"highest_filled": -6.54, "lowest_empty": -2.19}}, "dipole_e_Å": 0.13, "other_bonds_since_the_reactants": "Mg48–C157 formed"}, {"state": "the leaving gas", "is": "a molecule of AlC₂H₆F", "lengths_Å": {"Al148–F132": 1.66}, "bonded_neighbours_Å": {"F132": "Al148 1.66", "Al148": "F132 1.66, C149 1.94, C153 1.94"}, "bader_charges_e": {"F132": -0.89, "Al148": 2.41}, "homo_lumo_gap_eV": {"r²SCAN+rVV10": 6.15, "HSE06-D3(BJ)": 6.7}}]}, "structures": {"about": "Positions in Å of the reacting groups and the atoms that hold them, with the vacuum along +z. The minima and saddles are r²SCAN+rVV10's. The slab is periodic in its plane, so two bonded atoms may be printed a cell apart.", "the path's start": "Mg34 6.56 1.48 13.79; Mg36 6.54 4.60 13.80; Mg47 3.31 3.01 13.78; Mg48 3.27 6.06 13.75; F96 2.06 4.54 13.95; F111 3.18 3.03 11.84; F118 4.61 1.53 13.55; F121 4.54 4.55 13.80; F132 6.42 3.02 15.04; C144 2.42 1.50 15.20; H145 2.92 2.33 15.75; Al148 6.48 3.28 16.93; C149 8.33 4.01 16.98; H150 9.02 3.32 16.46; H151 8.40 4.99 16.52; H152 8.75 4.10 17.99; C153 6.22 1.50 17.71; H154 6.14 1.58 18.80; H155 5.30 1.01 17.37; H156 7.04 0.79 17.51; C157 4.91 4.47 17.13; H158 3.99 4.02 16.71; H159 4.66 4.65 18.18; H160 5.04 5.45 16.67", "the surface after the step": "Mg34 6.59 1.34 13.63; Mg36 6.57 4.74 13.55; Mg47 3.33 3.20 13.99; Mg48 3.29 5.92 13.91; F96 1.92 4.53 13.47; F111 3.21 2.94 11.89; F118 4.69 1.62 13.74; F121 4.70 4.53 13.30; C144 2.33 1.47 15.19; H145 3.18 1.80 15.81; C157 3.51 4.63 15.81; H158 2.63 4.40 16.42; H159 4.34 4.06 16.25; H160 3.80 5.65 16.15"}, "notes_on_the_results": {"doubts": ["In the adsorbed complex, from which the rise with no saddle counts, the gas is bonded to Mg48 and F133 and not to the reacting site. In r²SCAN+rVV10 0.28 eV of that value is its move from there to the path's start.", "This path leaves the surface 0.57 eV above its lowest form, so its reaction energy, and any rise to its products, overstate what the exchange has to cost."]}, "run_times": ["search for low forms with the learned potential PET-MAD and D3(BJ), 2 runs (147 to 150 atoms): 1,009 to 1,265 s each on 16 vCPUs (AMD EPYC).", "r²SCAN+rVV10 relaxation, with the learned potential PET-MAD choosing the steps, 16 runs (144 to 160 atoms): 34 to 793 s each on 16 vCPUs (AMD EPYC, Intel Xeon).", "r²SCAN+rVV10 single point, with a search for lower electronic states, 18 runs (144 to 160 atoms): 70 to 185 s each on 16 vCPUs (AMD EPYC, Intel Xeon).", "search for a molecule's low forms with the learned potential OrbMol-v2, 2 runs (10 to 13 atoms): 18 s each on 8 vCPUs (AMD EPYC).", "search for the step's paths with the learned potential PET-MAD and D3(BJ) (160 atoms): 5,621 s on 16 vCPUs (AMD EPYC).", "r²SCAN+rVV10 relaxation of a molecule in the DFT code, with the learned potential PET-MAD choosing the steps, 3 runs (10 to 13 atoms): 18 to 46 s each on 8 vCPUs (AMD EPYC).", "r²SCAN+rVV10 single point of a molecule in the DFT code, with a search for lower electronic states, 5 runs (10 to 13 atoms): 26 to 91 s each on 8 vCPUs (AMD EPYC, Intel Xeon).", "r²SCAN+rVV10 search for saddles and their ends in the DFT code, with the learned potential PET-MAD choosing the steps (160 atoms): 18,818 s on 16 vCPUs (Intel Xeon).", "rev-vdW-DF2 single point of a molecule in the DFT code, with a search for lower electronic states, 4 runs (10 to 13 atoms): 19 to 33 s each on 8 vCPUs (AMD EPYC).", "RPBE single point of a molecule in the DFT code, with a search for lower electronic states, 4 runs (10 to 13 atoms): 11 to 34 s each on 8 vCPUs (AMD EPYC, Intel Xeon).", "HSE06-D3(BJ) single point of a molecule in the DFT code, with a search for lower electronic states, 4 runs (10 to 13 atoms): 27 to 46 s each on 8 vCPUs (AMD EPYC).", "ωB97M-V single point of a molecule in the DFT code, with a search for lower electronic states, 2 runs (10 to 13 atoms): 118 to 198 s each on 8 vCPUs (AMD EPYC, Intel Xeon).", "rev-vdW-DF2 single point, with a search for lower electronic states, 4 runs (144 to 150 atoms): 40 to 133 s each on 16 vCPUs (AMD EPYC, Intel Xeon).", "RPBE single point, with a search for lower electronic states, 4 runs (144 to 150 atoms): 31 to 169 s each on 16 vCPUs (AMD EPYC, Intel Xeon).", "HSE06-D3(BJ) single point, with a search for lower electronic states, 2 runs (144 to 147 atoms): 17 to 21 s each on one H100.", "ωB97M-V single point, with a search for lower electronic states (147 atoms): 32 s on one H100.", "rev-vdW-DF2 single points on 2 structures in the DFT code, with a search for lower electronic states (160 atoms): 267 s on 16 vCPUs (Intel Xeon).", "RPBE single points on 2 structures in the DFT code, with a search for lower electronic states (160 atoms): 149 s on 16 vCPUs (Intel Xeon).", "HSE06-D3(BJ) single points on 2 structures in the DFT code, with a search for lower electronic states (160 atoms): 33 s on one H100.", "ωB97M-V single points on 2 structures in the DFT code, with a search for lower electronic states (160 atoms): 76 s on one H100.", "r²SCAN+rVV10 force constants by finite differences in the DFT code, 3 runs (147 to 160 atoms): 1,210 to 1,671 s each on 16 vCPUs (Intel Xeon, Intel Xeon Platinum 8488C).", "r²SCAN+rVV10 force constants by finite differences in the DFT code, 2 runs (10 to 13 atoms): 123 to 168 s each on 8 vCPUs (AMD EPYC).", "search for bound states with the learned potential PET-MAD and D3(BJ) (160 atoms): 392 s on 16 vCPUs (Intel Xeon).", "ωB97M-V single point, with a search for lower electronic states, 3 runs (144 to 150 atoms): 32 to 42 s each on one H200.", "HSE06-D3(BJ) single point, with a search for lower electronic states, 2 runs (147 to 150 atoms): 16 to 17 s each on one H200.", "r²SCAN+rVV10 relaxation of a molecule in the DFT code, with the learned potential OrbMol-v2 choosing the steps, 2 runs (10 to 13 atoms): 20 to 28 s each on 16 vCPUs (AMD EPYC).", "a run of the DFT code that needed more memory, 2 runs (10 to 13 atoms): 31 to 49 s each on 8 vCPUs (AMD EPYC).", "ωB97M-V single point of a molecule in the DFT code, with a search for lower electronic states, 2 runs (10 to 13 atoms): 19 s each on one H200."]}